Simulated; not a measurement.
{"formula": "Tl3AgCr4O14", "space_group": "C2/c", "property": "Bader charges", "method": {"name": "r²SCAN, with Bader's analysis of the density", "program": "our DFT code", "known_error": "In our tests on over 100 crystals, our DFT code's and VASP's mean charges of an element differed by 0.01 e in the median, and by about 0.3 e at most, in perchlorates, where our DFT code's match a calculation with all the electrons."}, "notes": ["Sites are numbered by element in the order of the structure's list, and are given only where an element's atoms differ by 0.05 e or more.", "A Bader charge is not an oxidation state: in a salt it's usually smaller, and in an alloy it also counts how the atoms share the space.", "Our own script averages the atoms' charges, and gives any maximum of the density on a bond between two like atoms of a non-metal or metalloid to those atoms.", "The values leave out spin–orbit coupling.", "The remaining notes are on the crystal's structure and ground state.", "The gap in r²SCAN is typically 20 to 30% too narrow, by our tests."], "values": {"mean_charges_e": {"Tl": 0.9, "Ag": 0.91, "Cr": 2.17, "O": -0.88}, "charges_of_unlike_sites_e": {"O1": -0.87, "O2": -0.89, "O3": -0.83, "O4": -1.04, "O5": -0.81, "O6": -0.84, "O7": -0.86}, "mean_basin_volumes_Å3": {"Tl": 27.4, "Ag": 17.4, "Cr": 7.2, "O": 15.6}}, "structure": {"cell": {"a": 10.281, "b": 10.426, "c": 13.505, "beta": 106.71}, "sites": [["Tl", "4e", 0, 0.0362, 0.25], ["Tl", "8f", 0.0674, 0.3167, 0.0041], ["Ag", "4e", 0, 0.4398, 0.25], ["Cr", "8f", 0.201, 0.0708, 0.5471], ["Cr", "8f", 0.206, 0.26, 0.7453], ["O", "8f", 0.1297, 0.2561, 0.2183], ["O", "8f", 0.1333, 0.437, 0.414], ["O", "8f", 0.1406, 0.0718, 0.0368], ["O", "8f", 0.142, 0.1561, 0.6395], ["O", "8f", 0.1506, 0.1435, 0.4383], ["O", "8f", 0.1491, 0.2134, 0.8386], ["O", "8f", 0.1615, 0.4064, 0.7128]], "relaxed_in": "r²SCAN", "starting_structure": "a calculated one from the Materials Project"}, "ground_state": {"method": "r²SCAN", "program": "our DFT code", "energy_above_hull_meV_per_atom": 0, "magnetic_order": "none"}, "run_times": {"this_property": ["Our DFT code, r²SCAN single point with Bader charges (44 atoms, 60 k-points): 44 s on 16 vCPUs (AMD EPYC)."]}}